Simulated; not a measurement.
{"formula": "Cs3FeBr5", "space_group": "I4/mcm", "property": "infrared spectrum", "method": {"name": "r²SCAN+U+rVV10 (U = 2.5 eV on Fe), from the harmonic vibrations at Γ and the Born charges, with those charges from Berry phases, and with the electronic permittivity in HSE06", "program": "dft", "known_error": "In our tests of r²SCAN on 200 measured infrared and Raman lines of 41 crystals, half of the frequencies were within 1.6% and nine in ten within 7%, soft ones worst, but no intensity was compared with a measurement; none of those tests was on a magnet."}, "notes": ["In our tests HSE06's electronic permittivity was 5% below the measured one in MnO, and 7 to 25% below PBEsol+U's in four oxides.", "By symmetry, the optical modes are 3A1g + 2B1g + 4B2g + 6Eg, seen in Raman spectra alone; 5A2u + 8Eu, seen in infrared spectra alone; and 2A1u + 3A2g + 3B1u + B2u, seen in neither.", "Only a few kinds of bond are examined in naming a mode's motion, so it may also stretch others.", "The lines are at their harmonic, transverse frequencies. Stability away from Γ wasn't calculated. Intensities are areas, averaged over directions and for a mole of the formula as it's written. A relative one has the largest as 100, and is null where symmetry forbids the line. Brackets give the direction of the field that is absorbed. Only the main shares of the kinetic energy are given.", "The remaining notes are on the crystal's structure and ground state.", "In our tests on five chlorides and bromides, the gap in r²SCAN with a U was up to 1.5 eV too narrow.", "r²SCAN+U+rVV10 can choose the wrong magnetic order, or give one to a crystal that really has none."], "caution": "The crystal's structure or ground state is in some doubt; see the notes after the results.", "values": {"infrared_active_lines": 13, "strongest_line_cm-1": 224, "its_intensity_km_per_mol": 229, "total_intensity_km_per_mol": 580, "highest_polar_longitudinal_frequency_cm-1": 259, "lines": [{"frequency_cm-1": 23, "symmetry": "Eg", "relative_intensity": null, "raman_active": true, "kinetic_energy": "Br 50%, Cs 36%"}, {"frequency_cm-1": 33, "symmetry": "Eu (⊥ c)", "relative_intensity": 0, "raman_active": false, "kinetic_energy": "Br 62%, Cs 36%"}, {"frequency_cm-1": 40, "symmetry": "A2g", "relative_intensity": null, "raman_active": false, "kinetic_energy": "Cs 92%"}, {"frequency_cm-1": 41, "symmetry": "Eg", "relative_intensity": null, "raman_active": true, "kinetic_energy": "Cs 94%"}, {"frequency_cm-1": 42, "symmetry": "B2g", "relative_intensity": null, "raman_active": true, "kinetic_energy": "Br 54%, Cs 32%", "motion": "shifts FeBr₄ groups"}, {"frequency_cm-1": 42, "symmetry": "A1u", "relative_intensity": null, "raman_active": false, "kinetic_energy": "Br 100%"}, {"frequency_cm-1": 43, "symmetry": "A2u (∥ c)", "relative_intensity": 3, "raman_active": false, "kinetic_energy": "Cs 85%"}, {"frequency_cm-1": 43, "symmetry": "A2g", "relative_intensity": null, "raman_active": false, "kinetic_energy": "Br 88%", "motion": "turns FeBr₄ groups"}, {"frequency_cm-1": 45, "symmetry": "Eu (⊥ c)", "relative_intensity": 5, "raman_active": false, "kinetic_energy": "Cs 94%"}, {"frequency_cm-1": 45, "symmetry": "B2u", "relative_intensity": null, "raman_active": false, "kinetic_energy": "Br 100%", "motion": "turns FeBr₄ groups"}, {"frequency_cm-1": 47, "symmetry": "B1u", "relative_intensity": null, "raman_active": false, "kinetic_energy": "Cs 70%, Br 30%"}, {"frequency_cm-1": 48, "symmetry": "A2u (∥ c)", "relative_intensity": 10, "raman_active": false, "kinetic_energy": "Br 93%"}, {"frequency_cm-1": 50, "symmetry": "B1g", "relative_intensity": null, "raman_active": true, "kinetic_energy": "Br 58%, Cs 42%", "motion": "bends FeBr₄ groups"}, {"frequency_cm-1": 53, "symmetry": "Eu (⊥ c)", "relative_intensity": 0, "raman_active": false, "kinetic_energy": "Br 71%, Cs 23%"}, {"frequency_cm-1": 58, "symmetry": "Eg", "relative_intensity": null, "raman_active": true, "kinetic_energy": "Br 86%", "motion": "turns FeBr₄ groups"}, {"frequency_cm-1": 63, "symmetry": "B1g", "relative_intensity": null, "raman_active": true, "kinetic_energy": "Cs 58%, Br 42%"}, {"frequency_cm-1": 63, "symmetry": "A1g", "relative_intensity": null, "raman_active": true, "kinetic_energy": "Cs 89%"}, {"frequency_cm-1": 66, "symmetry": "A1u", "relative_intensity": null, "raman_active": false, "kinetic_energy": "Br 100%", "motion": "bends FeBr₄ groups"}, {"frequency_cm-1": 67, "symmetry": "Eu (⊥ c)", "relative_intensity": 42, "raman_active": false, "kinetic_energy": "Br 53%, Cs 47%"}, {"frequency_cm-1": 67, "symmetry": "Eg", "relative_intensity": null, "raman_active": true, "kinetic_energy": "Br 54%, Cs 45%"}, {"frequency_cm-1": 73, "symmetry": "A2g", "relative_intensity": null, "raman_active": false, "kinetic_energy": "Cs 96%"}, {"frequency_cm-1": 74, "symmetry": "A2u (∥ c)", "relative_intensity": 22, "raman_active": false, "kinetic_energy": "Br 51%, Cs 49%"}, {"frequency_cm-1": 75, "symmetry": "B1u", "relative_intensity": null, "raman_active": false, "kinetic_energy": "Br 70%, Cs 30%", "motion": "bends FeBr₄ groups"}, {"frequency_cm-1": 77, "symmetry": "Eu (⊥ c)", "relative_intensity": 1, "raman_active": false, "kinetic_energy": "Br 80%, Fe 17%", "motion": "bends FeBr₄ groups"}, {"frequency_cm-1": 84, "symmetry": "Eg", "relative_intensity": null, "raman_active": true, "kinetic_energy": "Br 67%, Fe 17%, Cs 16%", "motion": "bends FeBr₄ groups"}, {"frequency_cm-1": 84, "symmetry": "A1g", "relative_intensity": null, "raman_active": true, "kinetic_energy": "Br 89%", "motion": "bends FeBr₄ groups"}, {"frequency_cm-1": 84, "symmetry": "B2g", "relative_intensity": null, "raman_active": true, "kinetic_energy": "Cs 60%, Br 39%"}, {"frequency_cm-1": 89, "symmetry": "Eu (⊥ c)", "relative_intensity": 1, "raman_active": false, "kinetic_energy": "Br 79%"}, {"frequency_cm-1": 91, "symmetry": "A2u (∥ c)", "relative_intensity": 0, "raman_active": false, "kinetic_energy": "Br 66%, Fe 21%", "motion": "bends FeBr₄ groups"}, {"frequency_cm-1": 93, "symmetry": "Eu (⊥ c)", "relative_intensity": 26, "raman_active": false, "kinetic_energy": "Br 64%, Cs 35%"}, {"frequency_cm-1": 96, "symmetry": "B2g", "relative_intensity": null, "raman_active": true, "kinetic_energy": "Br 74%, Fe 18%", "motion": "bends FeBr₄ groups"}, {"frequency_cm-1": 175, "symmetry": "A1g", "relative_intensity": null, "raman_active": true, "kinetic_energy": "Br 99%", "motion": "stretches Fe–Br symmetrically"}, {"frequency_cm-1": 176, "symmetry": "B1u", "relative_intensity": null, "raman_active": false, "kinetic_energy": "Br 100%", "motion": "stretches Fe–Br symmetrically"}, {"frequency_cm-1": 224, "symmetry": "Eu (⊥ c)", "relative_intensity": 100, "raman_active": false, "kinetic_energy": "Fe 60%, Br 40%", "motion": "stretches Fe–Br antisymmetrically"}, {"frequency_cm-1": 227, "symmetry": "Eg", "relative_intensity": null, "raman_active": true, "kinetic_energy": "Fe 62%, Br 38%", "motion": "stretches Fe–Br antisymmetrically"}, {"frequency_cm-1": 248, "symmetry": "A2u (∥ c)", "relative_intensity": 42, "raman_active": false, "kinetic_energy": "Fe 68%, Br 32%", "motion": "stretches Fe–Br antisymmetrically"}, {"frequency_cm-1": 248, "symmetry": "B2g", "relative_intensity": null, "raman_active": true, "kinetic_energy": "Fe 67%, Br 32%", "motion": "stretches Fe–Br antisymmetrically"}]}, "structure": {"cell": {"a": 9.426, "c": 15.437}, "sites": [["Cs", "4a", 0, 0, 0.25], ["Cs", "8h", 0.157, 0.657, 0], ["Fe", "4b", 0, 0.5, 0.25], ["Br", "4c", 0, 0, 0], ["Br", "16l", 0.1467, 0.6467, 0.3457]], "relaxed_in": "r²SCAN+U+rVV10 (U = 2.5 eV on Fe)", "starting_structure": "a calculated one from the Materials Project"}, "ground_state": {"method": "r²SCAN+U+rVV10", "program": "dft", "energy_above_hull_meV_per_atom": 10, "magnetic_order": "ferromagnetic", "kind_of_order_is_decided_in_this_method": false}, "notes_on_the_results": {"notes": ["The Born charges, as means over directions and each element's atoms, are 1.29 for Cs, 1.96 for Fe and −1.16 for Br. A line's dipole needn't follow from the mean Born charges, since their principal values run from −1.66 to −0.86 for Br.", "The remaining notes are on the crystal's structure and ground state.", "The magnetic order is undecided, since the lowest states are too close to rank with confidence.", "The gap depends on the order: in r²SCAN+U+rVV10 and on the same k-points, another state, with opposed spins and no net moment, has a gap that is 0.08 eV wider."]}, "run_times": {"this_property": ["r²SCAN+U+rVV10 finite-difference Γ-point phonons with their ground state (18 atoms, 3×3×3 k-mesh, spin-polarised): 4.1 min on 16 vCPUs (AMD EPYC).", "r²SCAN+U+rVV10 single point with Berry-phase polarisation (18 atoms, 3×3×3 k-mesh, spin-polarised): 23 s on 4 vCPUs (AMD EPYC).", "r²SCAN+U+rVV10 single point with Berry-phase polarisation, 13 runs (18 atoms, 3×3×3 k-mesh, spin-polarised): 16 to 36 s each on 16 vCPUs (AMD EPYC), summing to 5.0 min.", "HSE06 single point (18 atoms, 2×2×2 k-mesh, spin-polarised): 3.5 min on 16 vCPUs (AMD EPYC).", "HSE06 DFPT permittivity and Born charges with their ground state (18 atoms, 2×2×2 k-mesh, further k-points of its own for the field's response, spin-polarised): 4.4 min on 32 vCPUs (AMD EPYC).", "Together these used 5.7 vCPU-hours."]}}